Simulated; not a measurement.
{"formula": "Y3Sc2Al3O12", "space_group": "Ia-3d", "property": "elastic stiffness", "method": {"name": "r²SCAN, from the stresses under strains of about 1% with the atoms relaxed, at 0 K", "program": "dft", "known_error": "In our tests of r²SCAN on semiconductors and insulators without moments, the bulk modulus was typically 6% from the measured one (167 crystals), and the shear modulus 4%, mostly too high (57)."}, "notes": ["The constants are the independent ones, in Voigt's notation.", "The first three moduli are a polycrystal's, as Hill's means of Reuss's and Voigt's bounds, and they give the sound speeds and the Debye temperature. The hydrostatic bulk modulus is a single crystal's, in the limit of zero pressure. The minimum conductivity is Cahill's estimate of what vibrations alone would carry in the same solid fully disordered, at high temperature, and isn't the crystal's.", "An elastically stable crystal can still have unstable vibrations.", "The remaining notes are on the crystal's structure and ground state.", "The gap in r²SCAN is typically 20 to 30% too narrow, by our tests."], "structure": {"cell": {"a": 12.333}, "sites": [["Y", "24c", 0.125, 0, 0.25], ["Sc", "16a", 0, 0, 0], ["Al", "24d", 0.375, 0, 0.25], ["O", "96h", 0.0315, 0.0568, 0.6568]], "relaxed_in": "r²SCAN", "starting_structure": "a calculated one from the Materials Project"}, "values": {"bulk_modulus_GPa": 171, "shear_modulus_GPa": 91.8, "young_modulus_GPa": 234, "poisson_ratio": 0.27, "elastically_stable": true, "elastic_constants_GPa": {"C11": 303, "C12": 105, "C44": 87.3}, "density_g_per_cm3": 4.46, "hydrostatic_bulk_modulus_GPa": 171, "bulk_modulus_bounds_GPa": [171, 171], "shear_modulus_bounds_GPa": [91.7, 92.0], "universal_anisotropy_index": 0.02, "bulk_over_shear_modulus": 1.87, "young_moduli_along_x_y_z_GPa": [249, 249, 249], "linear_compressibilities_along_x_y_z_per_TPa": [1.95, 1.95, 1.95], "longitudinal_sound_speed_km_per_s": 8.12, "transverse_sound_speed_km_per_s": 4.54, "mean_sound_speed_km_per_s": 5.05, "debye_temperature_K": 662, "minimum_lattice_thermal_conductivity_W_per_m_K": 1.9}, "ground_state": {"method": "r²SCAN", "program": "dft", "energy_above_hull_meV_per_atom": 0, "magnetic_order": "none"}, "run_times": {"this_property": ["r²SCAN relaxation in a fixed cell for the elastic constants, 2 runs (80 atoms, 3×3×3 k-mesh, 5 steps): 55 to 57 s each on 16 vCPUs (AMD EPYC)."]}}